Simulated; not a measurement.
{"conductor": "Al3Hf (D022)", "space_group": "I4/mmm (139)", "shape": "a free-standing wire along [001]", "atoms_in_the_bare_cut's_repeat": "Al12Hf4", "nominal_diameter_nm_at_r²SCAN's_lattice": 0.63, "series": ["The wires of Al3Hf (D022) along [001]"], "about": "The ballistic conductance counts the channels that are open along the current, with the atoms at rest. It's the most that this perfect periodic structure could pass, with ideal contacts, and isn't a resistivity: a real line conducts far less once it's longer than a mean free path, and roughness can scatter its surface's states most.", "method": "Plane-wave PAW DFT in VASP, in r²SCAN, PBEsol and RPBE, at 450 eV, with the datasets Al and Hf_pv, about 11 Å of vacuum and no dipole correction. The structure is r²SCAN's, and in PBEsol and RPBE it's scaled evenly to that method's own bulk volume, without being relaxed again. The self-consistent run, which gives the work function, has a Gaussian smearing of 0.06 eV, and k-points that span 60 Å or more. In its fixed potential we took the bands and their slopes at 24 k-points in r²SCAN, on a mesh that is 3 times as fine near the Fermi level. Our own script then continued each level linearly across its cell of that mesh, found the chemical potential at 300 K, and averaged the number of open channels over the electrons' energies. The bulk's values are calculated likewise, along the same direction. The nominal diameter and cross-section are those of a cylinder that holds the conductor's atoms at the bulk's mean volume for an atom. The excess energy is at 0 K, over as much of the bulk crystal as its atoms make. 1 fΩ m² is 10⁻¹⁵ Ω m², and one quantum is 77.5 µS.", "structure_found_by": "Of the round cuts of about this diameter through the crystal, we took the one that breaks the fewest bonds for its girth and keeps near the formula, by a count of bonds and not by DFT. It keeps r²SCAN's bulk lattice along its axis, in the shortest repeat. PBEsol relaxed all its atoms, both as cut and from a shaken start with no symmetry. The shaken one ended 0.445 eV lower, and r²SCAN then relaxed that. Longer repeats and other packings weren't searched, so it needn't be the lowest form, and a real wire might reconstruct or break up. r²SCAN's relaxation has 0.1 eV of smearing, and k-points that span 80 Å or more. With those it also tried a start with parallel moments and one with mixed signs. The cell is 0.128 eV lower with moments, so it was relaxed again with them, and the other methods start from those. Each method's final run also started from larger moments, whose state is taken, with no further relaxation, if it's over 3 meV lower. r²SCAN was also searched again with its final run's settings, from parallel and mixed moments, and the lowest settled state is taken if it's over 3 meV lower, in that method alone and with no further relaxation. Another magnetic order may be lower still.", "tests": "Our sums gave free electrons' exact conductance within 1% in one, two and three dimensions, but they can miscount at a node or a small gap, usually upwards, unless the mesh there is very fine. Several metals' bulk conductances are within about 1% of those that a second code, our DFT code, gave by another method, and CoSi's and CuAl2's within 3%. A finer mesh moved most tested bulks' by at most about 1%. In six wires, of Cu, Ru, Mo, NiAl, CoSi and NbAs, a cutoff of 600 eV, 5 Å more vacuum or denser k-points in the self-consistent run moved r²SCAN's conductance by at most 1.3%, its excess energy by 0.2% and its work function by 0.09 eV (2%). Two other settings matter more. ", "lab_check": "The conductance hasn't been checked against measurements. The work functions missed our check, on 24 clean faces of ten elements, in films of 1.5 nm or more, against Derry, Kern and Worth's recommended values (as arXiv:1902.07811 quotes them). On average r²SCAN's were 0.28 eV (5.9%) off, PBEsol's 0.20 eV (4.2%) and RPBE's 0.41 eV (8.7%), mostly too low, where our mark was 5%. Their changes between faces were 38 to 43% off, against a mark of 35%, though about 89% had the right sign.", "doubts": ["Some of these results are doubtful; see the notes after them."], "results": {"r²SCAN": {"ballistic_conductance_along": {"[001]": {"in_quanta_of_2e2_over_h": 0.137, "per_area_of_the_cross_section_per_fOhm_m2": 0.0346, "the_bulk's_per_fOhm_m2": 0.474, "over_the_bulk's": 0.0731, "quanta_with_the_chemical_potential_shifted_by_eV": {"-0.2": 1.36, "-0.1": 0.624, "+0.1": 0.834, "+0.2": 1.46}, "conductivity_over_the_bulk's_if_all_states_had_one_lifetime": 0.0212}}, "gap_eV": 0.12, "density_of_states_at_the_chemical_potential_per_eV_and_atom_of_the_conductor": 0.0755, "the_bulk's_density_of_states": 0.289, "work_function_eV": 4.05, "excess_energy_eV_per_atom": 1.277, "excess_energy_per_nominal_surface_J_m2": 1.88, "moments_in_the_atoms'_spheres_muB": {"least": -0.02, "most": 0.34, "sum": 1.09}}, "PBEsol": {"lengths_scaled_by": 0.999, "ballistic_conductance_along": {"[001]": {"in_quanta_of_2e2_over_h": 0.947, "per_area_of_the_cross_section_per_fOhm_m2": 0.239, "the_bulk's_per_fOhm_m2": 0.474, "over_the_bulk's": 0.505, "quanta_with_the_chemical_potential_shifted_by_eV": {"-0.2": 1.4, "-0.1": 1.28, "+0.1": 1.07, "+0.2": 1.18}, "percent_in_the_up_spin": 31, "conductivity_over_the_bulk's_if_all_states_had_one_lifetime": 0.152}}, "density_of_states_at_the_chemical_potential_per_eV_and_atom_of_the_conductor": 0.561, "the_bulk's_density_of_states": 0.31, "work_function_eV": 4.1, "excess_energy_eV_per_atom": 1.323, "excess_energy_per_nominal_surface_J_m2": 1.95, "moments_in_the_atoms'_spheres_muB": {"least": 0.0, "most": 0.24, "sum": 0.86}}, "RPBE": {"lengths_scaled_by": 1.0134, "ballistic_conductance_along": {"[001]": {"in_quanta_of_2e2_over_h": 0.825, "per_area_of_the_cross_section_per_fOhm_m2": 0.203, "the_bulk's_per_fOhm_m2": 0.463, "over_the_bulk's": 0.438, "quanta_with_the_chemical_potential_shifted_by_eV": {"-0.2": 1.59, "-0.1": 1.02, "+0.1": 1.15, "+0.2": 1.27}, "percent_in_the_up_spin": 36, "conductivity_over_the_bulk's_if_all_states_had_one_lifetime": 0.18}}, "density_of_states_at_the_chemical_potential_per_eV_and_atom_of_the_conductor": 0.355, "the_bulk's_density_of_states": 0.316, "work_function_eV": 3.98, "excess_energy_eV_per_atom": 1.114, "excess_energy_per_nominal_surface_J_m2": 1.6, "moments_in_the_atoms'_spheres_muB": {"least": 0.0, "most": 0.28, "sum": 1.01}}, "PBEsol+SOC": {"no_result": "It's magnetic in PBEsol, and we added spin–orbit coupling only where there are no moments."}}, "agreement_on_the_conductance_per_area": {"[001]": {"range_across_methods_as_percent_of_their_mean": 129, "it_is": "below the bulk's in every method"}}, "inside_the_wire": {"about": "In r²SCAN.", "a_bond_joins_atoms_of_the_ideal_cut_within_A": 3.33, "percent_of_the_bulk's_bonds_lost": 44, "mean_change_in_a_bond's_length_percent": 6.8, "widest_distance_across_between_nuclei_A": 5.6, "percent_of_atoms_that_lost_a_bond": 100}, "structure_in_r²SCAN": {"repeat_A": [[8.849, 0.0, 0.0]], "currents'_directions": {"[001]": [1.0, 0.0, 0.0]}, "atoms_A": [["Al", 6.503, 5.365, 8.105], ["Al", 2.129, 4.776, 7.971], ["Hf", 0.431, 2.676, 6.681], ["Al", 2.865, 1.921, 7.904], ["Hf", 4.323, 3.669, 6.346], ["Al", 1.915, 4.242, 4.98], ["Al", 2.574, 1.654, 5.236], ["Al", 7.004, 3.896, 5.477], ["Hf", 0.007, 5.661, 6.441], ["Al", 4.141, 6.422, 8.159], ["Hf", 4.412, 3.83, 9.253], ["Al", -0.276, 4.196, 8.978], ["Al", 2.894, 6.374, 5.904], ["Al", 5.696, 6.129, 5.749], ["Al", 1.762, 3.012, 9.936], ["Al", 6.639, 2.668, 7.774]], "their_moments_muB": [0.0, 0.0, 0.21, 0.0, 0.32, -0.01, 0.08, 0.0, 0.12, 0.0, 0.33, 0.0, 0.01, 0.06, 0.01, 0.0]}, "notes_on_the_results": {"doubts": ["An atom moved by 2.0 Å from the ideal cut, so this has partly rebuilt itself, and may no longer have the named faces or the crystal's packing.", "It has moments in r²SCAN, unlike the bulk in these runs. r²SCAN tends to overestimate a metal's moments, so they may be too large or spurious.", "In r²SCAN it has a gap, so only thermal carriers conduct, and their number is very unsure, as these functionals usually underestimate gaps. The work function is then counted from within that gap."]}, "run_times": ["r²SCAN relaxation of a bulk crystal, in VASP, 2 runs (4 atoms): 52 to 136 s each on 16 vCPUs (AMD EPYC).", "r²SCAN bands of a bulk crystal, in VASP (4 atoms): 878 s on 32 vCPUs (AMD EPYC).", "PBEsol relaxation of a bulk crystal, in VASP, 2 runs (4 atoms): 27 to 42 s each on 16 vCPUs (AMD EPYC, Intel Xeon).", "PBEsol bands of a bulk crystal, in VASP (4 atoms): 510 s on 32 vCPUs (AMD EPYC).", "RPBE relaxation of a bulk crystal, in VASP, 2 runs (4 atoms): 23 to 39 s each on 16 vCPUs (AMD EPYC, Intel Xeon).", "RPBE bands of a bulk crystal, in VASP (4 atoms): 536 s on 32 vCPUs (AMD EPYC).", "PBEsol bands with spin–orbit coupling of a bulk crystal, in VASP (4 atoms): 1,892 s on 32 vCPUs (AMD EPYC).", "PBEsol relaxation of a wire, in VASP, which ended unfinished (16 atoms): 464 s on 32 vCPUs (AMD EPYC).", "PBEsol relaxation of a wire, in VASP, 2 runs (16 atoms): 73 to 121 s each on 32 vCPUs (AMD EPYC, Intel Xeon).", "r²SCAN relaxation of a wire, in VASP, which ended unfinished, 2 runs (16 atoms): 1,782 to 2,661 s each on 32 vCPUs (AMD EPYC, Intel Xeon).", "r²SCAN relaxation of a wire, in VASP, 2 runs (16 atoms): 945 to 1,773 s each on 32 vCPUs (AMD EPYC, Intel Xeon).", "r²SCAN single point of a wire, in VASP, 5 runs (16 atoms): 147 to 1,191 s each on 32 vCPUs (AMD EPYC, Intel Xeon).", "r²SCAN bands of a wire, in VASP (16 atoms): 1,278 s on 32 vCPUs (AMD EPYC).", "r²SCAN single point of a bulk crystal, in VASP (4 atoms): 68 s on 16 vCPUs (AMD EPYC).", "PBEsol bands of a wire, in VASP (16 atoms): 433 s on 32 vCPUs (AMD EPYC).", "PBEsol single point of a wire, in VASP (16 atoms): 81 s on 32 vCPUs (AMD EPYC).", "PBEsol single point of a bulk crystal, in VASP (4 atoms): 41 s on 16 vCPUs (AMD EPYC).", "RPBE bands of a wire, in VASP (16 atoms): 544 s on 32 vCPUs (AMD EPYC).", "RPBE single point of a wire, in VASP (16 atoms): 110 s on 32 vCPUs (Intel Xeon).", "RPBE single point of a bulk crystal, in VASP (4 atoms): 94 s on 16 vCPUs (AMD EPYC)."]}